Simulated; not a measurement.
{"formula": "Y2S3", "space_group": "Pnma", "property": "self-trapping of a carrier as a small polaron", "of": {"carrier": "hole"}, "method": {"name": "r²SCAN supercell at one k-point, searched from several distortions in PBEsol, with the carrier's self-interaction avoided by taking its energy from an orbital of the distorted, neutral cell and its forces from a run with a twentieth of it, and corrected for the cell's size", "program": "VASP 6.6.1, with our DFT code for the permittivities, and pydefect 0.10.1 for the correction", "known_error": "In 34 cases in oxides and halides, of which only three were free holes, it agreed with measurement on whether a carrier traps itself."}, "notes": ["The remaining notes are on the crystal's structure and ground state.", "A real form can lie above another if it is made at high pressure or temperature. DFT can also misrank two forms, as r²SCAN puts rutile above anatase, and hcp Co above bcc."], "caution": "The crystal's structure or ground state is in some doubt; see the notes after the results.", "structure": {"cell": {"a": 10.638, "b": 3.872, "c": 10.512}, "sites": [["Y", "4c", 0.0099, 0.25, 0.1869], ["Y", "4c", 0.1916, 0.25, 0.5046], ["S", "4c", 0.1188, 0.25, 0.9445], ["S", "4c", 0.273, 0.25, 0.1949], ["S", "4c", 0.4535, 0.25, 0.8729]], "relaxed_in": "r²SCAN", "starting_structure": "a calculated one from the Materials Project"}, "values": {"trapping_energy_eV": 0.0}, "ground_state": {"method": "r²SCAN", "program": "our DFT code", "energy_above_hull_meV_per_atom": 17, "magnetic_order": "none"}, "notes_on_the_results": {"notes": ["The supercell has 60 atoms, and its images lie 10.5 Å apart. In that cell, at one mean-value k-point, away from Γ, VASP relaxed six starting distortions with PBEsol, and then with r²SCAN the lowest that stayed localised and the likeliest that didn't. In r²SCAN, at that k-point, the undistorted cell's highest filled orbital is 82% on S and 18% on Y, counting only what lies within spheres about the atoms. The hole's level is the energy of the highest filled orbital of the distorted, neutral cell.", "A localised hole is only metastable, and costs 0.02 eV more than a free one at the valence-band top. So the trapping energy is given as 0, though that cost is within this method's error. Its level lies 0.57 eV above that edge, and the distortion costs 0.59 eV.", "The carrier is shared by two S, which close from 3.10 to 2.80 Å and hold 32% and 20% of its orbital.", "These energies already include pydefect's correction for the cell's small size, mostly for the ions' polarisation beyond it. It lowers the hole's energy by 0.14 eV and deepens its level by 0.28 eV, but those parts depend on the supercell, and only the totals belong to the crystal. The correction uses a high-frequency permittivity of 6.9 to 7.4 by axis, and a static permittivity of 16.5 to 18.2 by axis.", "A starting distortion around a single atom was calculated for S and Y. A lower state may have been missed, since the starting structures covered two of the three sites of S.", "The remaining notes are on the crystal's structure and ground state.", "The crystal lies 17 meV per atom above another structure of this formula, one built by analogy with a form of Tm₂S₃, in space group Ia-3.", "Another structure of this formula, a measured one (COD 4030479) in space group P2_1/m, lies 7 meV per atom below the crystal.", "At its size, the gap in r²SCAN is typically 20 to 40% too narrow, by our tests, and can be under half the real one."]}, "run_times": {"this_property": ["Our DFT code, r²SCAN single point (20 atoms, 24 k-points): 11 s on 4 vCPUs (Intel Xeon).", "Our DFT code, r²SCAN DFPT Γ-point phonons, permittivity and Born charges with their ground state (20 atoms, 72 k-points, further k-points of its own for the field's response): 2.7 min on 16 vCPUs (AMD EPYC).", "pydefect, finite-size charge corrections, 5 runs: 3 to 4 s each on 4 vCPUs (AMD EPYC), summing to 16 s."]}}